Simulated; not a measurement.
{"material": "TaRh₃ on 6H-SiC(000-1)", "family": "contacts to silicon carbide", "design": {"semiconductor": "6H-SiC", "face": "(000-1)", "contact": "TaRh3"}, "name": "TaRh₃ on 6H-SiC(000-1)", "semiconductor": "6H-SiC", "semiconductor_face": "(000-1)", "contact": "TaRh3", "contact_structure": "relaxed from COD 1537859", "contact_space_group": "Pm-3m", "spin": "none, so any magnetic order is left out", "terminating_element": null, "segregated_element": null, "method": "Periodic cells of alternating semiconductor and contact, each with two interfaces and its own orientation of the contact, which takes the strain. The learned potential PET-MAD chose each cell's endings and arrangement. Our DFT code then relaxed all but the semiconductor's middle in r²SCAN (PAW, 480 eV). A barrier joins r²SCAN's Fermi level to the bulk's HSE06 band edges through the electrostatic potential in that middle, with spin–orbit coupling in the valence edge. It is the named face's, and the interface energy is the mean of that face's and the opposite one's. The interface energy is against the bulk semiconductor and the strained contact, whose strain energy is the learned potential's, at the chemical potentials given, which are in the middle of any range that is left free, and against the pure element for any added atoms. That with no reservoir has each cell at the potentials that favour it least, of those that the two crystals allow. A relaxation has settled once its forces are under 0.12 eV/Å and the next step promises under 0.03 eV, or once they are under 0.35 eV/Å and two steps have gained under 0.03 eV.", "check_against_measurements": {"summary": "This method failed its comparison with measurements on such contacts. Against 8 published barriers of cleanly laid or reacted contacts on bare 6H-SiC, it was 0.39 eV off (root mean square), and 0.18 eV too high on average. Seven more, on oxygen-covered 3C-SiC, were 0.71 eV too low. Over all 15, the difference between two contacts was 0.51 eV off, which is worse than the 0.41 eV of predicting none, and had the right sign in only 12 of 23 pairs that differ by 0.2 eV or more. Most compounds, and interface energies, are unchecked. The calculated gaps are 0.11 to 0.14 eV under the measured ones in Hara's thesis (Kyoto University). So these values are this method's, and aren't known to be a real contact's.", "properties": {}}, "notes": ["on this polar face the barrier is rough, as the potential's slope in the semiconductor's middle is followed in a straight line to the face", "every interface is clean and at 0 K; the search lets the outer 3 to 4 Å of each crystal mix, which for a reactive metal can take up most or all of the contact, as that may be only 11 Å thick", "the search is short and can miss the lowest arrangement, and the barriers have no image lowering or band bending", "the k-mesh is shifted to leave out the zone's centre, so states at a band's very edge aren't sampled; a negative barrier means that the Fermi level lies in the band, and its size is rough", "VASP supplied the band edges' small steps from the k-mesh to the true extrema, and the spin–orbit shift", "the search could add or remove outer atoms, so the element that meets the contact needn't be the one that usually ends this face"], "electron_barrier_eV": 0.82, "hole_barrier_eV": 2.09, "hse06_band_gap_eV": 2.91, "interface_energy_J_per_m2": 0.88, "interface_energy_with_no_reservoir_J_per_m2": 2.0, "values_are": "means over the cells", "cells_without_a_result": 0, "barrier_standard_error_eV": 0.21, "barrier_standard_error_is": "from these cells' scatter", "chemical_potentials_against_the_elements_eV": {"Si": -0.36, "C": -0.36, "Ta": -1.3, "Rh": -0.43}, "cells": [{"contact_face": "(111)", "contact_strains_percent": [-2.5, -2.5], "area_angstrom2": 24.6, "formula": "C27Rh18Si32Ta4", "electron_barrier_eV": 1.03, "hole_barrier_eV": 1.88, "interface_energy_J_per_m2": 0.7, "rough_electron_barrier_at_the_opposite_face_eV": 1.54, "k_mesh": [6, 6, 1], "largest_force_eV_per_angstrom": 0.053, "relaxation_settled": true, "thickest_mixed_layer_angstrom": 0.8, "contact_atoms": 22, "contact_atoms_over_3.6_angstrom_from_the_semiconductors": 8, "structure_from_the_learned_potential": {"lattice_angstrom": [[4.615, 2.664, 0.0], [-4.615, 2.664, 0.0], [-3.827, -0.205, 38.185]], "species": ["Ta", "Rh", "Rh", "Rh", "Si", "Rh", "Rh", "Rh", "Si", "Si", "Si", "C", "C", "C", "Si", "Si", "Si", "C", "C", "C", "Si", "Si", "Si", "C", "C", "C", "Si", "Si", "Si", "C", "C", "C", "Si", "Si", "Si", "C", "C", "C", "Si", "Si", "Si", "C", "C", "C", "Si", "Si", "Si", "C", "C", "C", "Si", "Si", "Si", "C", "C", "C", "Si", "Si", "Si", "C", "C", "C", "Si", "Si", "Si", "Rh", "Rh", "Rh", "Si", "Rh", "Rh", "Rh", "Ta", "Rh", "Rh", "Rh", "Ta", "Rh", "Rh", "Rh", "Ta"], "cartesian_positions_angstrom": [[0.781, 1.979, -15.116], [0.742, 4.648, -15.079], [3.033, 3.316, -15.052], [-1.564, 3.287, -15.034], [-0.099, 3.56, -12.972], [-0.104, 1.164, -12.768], [2.497, 2.023, -12.708], [-2.646, 2.007, -12.688], [0.011, 1.753, -10.436], [-3.049, 1.795, -10.42], [3.038, 1.794, -10.414], [-0.004, 3.556, -9.823], [-1.53, 0.894, -9.738], [1.535, 0.89, -9.727], [-0.001, 3.554, -7.905], [-1.535, 0.891, -7.867], [-3.078, 3.555, -7.86], [1.533, 2.672, -7.247], [-1.532, 2.67, -7.246], [-0.001, 5.322, -7.244], [-1.533, 2.668, -5.355], [0.001, -0.003, -5.354], [1.536, 2.669, -5.355], [1.539, 0.889, -4.719], [-1.538, 0.889, -4.718], [0.0, 3.554, -4.712], [1.538, 0.888, -2.831], [-1.538, 0.888, -2.831], [0.0, 3.553, -2.831], [0.0, 1.776, -2.204], [1.538, 4.441, -2.204], [-1.538, 4.441, -2.204], [0.0, 1.776, -0.317], [1.538, 4.441, -0.317], [-1.538, 4.441, -0.317], [-1.538, 2.664, 0.307], [0.0, 0.0, 0.307], [1.538, 2.664, 0.307], [-1.538, 2.664, 2.2], [0.0, 0.0, 2.2], [1.538, 2.664, 2.2], [0.0, 1.776, 2.831], [1.538, 4.441, 2.831], [-1.538, 4.441, 2.831], [-0.0, 1.774, 4.716], [1.538, 4.439, 4.716], [-1.54, 4.439, 4.717], [1.537, 0.886, 5.35], [-1.538, 0.887, 5.349], [-0.001, 3.55, 5.347], [-0.0, 3.548, 7.23], [-1.538, 0.886, 7.232], [1.537, 0.885, 7.233], [1.541, 2.662, 7.864], [-0.001, 5.322, 7.865], [-1.54, 2.663, 7.865], [1.545, 2.662, 9.753], [-0.0, 5.319, 9.754], [-1.542, 2.664, 9.754], [0.004, 3.542, 10.384], [-1.535, 0.89, 10.386], [1.531, 0.884, 10.386], [-1.264, 1.071, 12.249], [1.239, 1.031, 12.248], [0.023, 3.218, 12.248], [-0.012, 4.876, 13.826], [-1.924, 2.891, 13.827], [1.932, 2.874, 13.829], [-0.001, 1.773, 14.595], [-0.769, 3.144, 16.359], [3.797, 3.097, 16.356], [1.557, 1.748, 16.363], [-3.089, 1.777, 16.246], [-1.554, 1.78, 18.578], [0.757, 0.439, 18.586], [0.763, 3.11, 18.586], [3.07, 1.776, 18.613], [-0.011, 4.446, 20.856], [2.292, 3.114, 20.838], [-2.323, 3.121, 20.84], [-0.026, 1.784, 20.922]]}, "structure_relaxed_in_r2scan": {"lattice_angstrom": [[4.615, 2.664, 0.0], [-4.615, 2.664, 0.0], [-3.795, -0.222, 38.165]], "species": ["Ta", "Rh", "Rh", "Rh", "Si", "Rh", "Rh", "Rh", "Si", "Si", "Si", "C", "C", "C", "Si", "Si", "Si", "C", "C", "C", "Si", "Si", "Si", "C", "C", "C", "Si", "Si", "Si", "C", "C", "C", "Si", "Si", "Si", "C", "C", "C", "Si", "Si", "Si", "C", "C", "C", "Si", "Si", "Si", "C", "C", "C", "Si", "Si", "Si", "C", "C", "C", "Si", "Si", "Si", "C", "C", "C", "Si", "Si", "Si", "Rh", "Rh", "Rh", "Si", "Rh", "Rh", "Rh", "Ta", "Rh", "Rh", "Rh", "Ta", "Rh", "Rh", "Rh", "Ta"], "cartesian_positions_angstrom": [[0.743, 1.985, -15.11], [0.702, 4.669, -15.068], [2.99, 3.325, -15.064], [-1.606, 3.299, -15.042], [-0.122, 3.541, -12.959], [-0.103, 1.155, -12.755], [2.495, 2.006, -12.684], [-2.657, 1.977, -12.702], [0.017, 1.758, -10.419], [-3.052, 1.791, -10.421], [3.053, 1.784, -10.403], [0.006, 3.555, -9.811], [-1.527, 0.891, -9.748], [1.54, 0.885, -9.73], [0.007, 3.553, -7.896], [-1.527, 0.89, -7.863], [-3.071, 3.552, -7.857], [1.542, 2.669, -7.247], [-1.526, 2.668, -7.244], [0.005, 5.323, -7.242], [-1.531, 2.666, -5.352], [0.003, -0.003, -5.351], [1.54, 2.667, -5.353], [1.542, 0.889, -4.719], [-1.535, 0.889, -4.718], [0.004, 3.553, -4.714], [1.538, 0.888, -2.831], [-1.538, 0.888, -2.831], [0.0, 3.553, -2.831], [0.0, 1.776, -2.204], [1.538, 4.441, -2.204], [-1.538, 4.441, -2.204], [0.0, 1.776, -0.317], [1.538, 4.441, -0.317], [-1.538, 4.441, -0.317], [-1.538, 2.664, 0.307], [0.0, 0.0, 0.307], [1.538, 2.664, 0.307], [-1.538, 2.664, 2.2], [0.0, 0.0, 2.2], [1.538, 2.664, 2.2], [0.0, 1.776, 2.831], [1.538, 4.441, 2.831], [-1.538, 4.441, 2.831], [-0.001, 1.775, 4.716], [1.538, 4.44, 4.717], [-1.539, 4.44, 4.717], [1.537, 0.888, 5.347], [-1.539, 0.888, 5.347], [-0.0, 3.551, 5.346], [-0.001, 3.55, 7.232], [-1.538, 0.887, 7.232], [1.536, 0.886, 7.232], [1.54, 2.663, 7.86], [-0.002, 5.324, 7.86], [-1.542, 2.665, 7.86], [1.54, 2.662, 9.752], [-0.004, 5.323, 9.753], [-1.542, 2.666, 9.753], [0.002, 3.543, 10.384], [-1.537, 0.893, 10.382], [1.527, 0.886, 10.382], [-1.26, 1.086, 12.246], [1.219, 1.029, 12.246], [0.033, 3.204, 12.248], [-0.016, 4.874, 13.814], [-1.924, 2.895, 13.806], [1.934, 2.871, 13.811], [-0.004, 1.774, 14.631], [-0.769, 3.161, 16.362], [3.789, 3.095, 16.361], [1.562, 1.75, 16.367], [-3.09, 1.777, 16.238], [-1.556, 1.782, 18.581], [0.753, 0.439, 18.582], [0.765, 3.104, 18.594], [3.07, 1.775, 18.622], [-0.01, 4.448, 20.867], [2.296, 3.114, 20.848], [-2.331, 3.114, 20.849], [-0.025, 1.785, 20.894]]}}, {"contact_face": "(100)", "contact_strains_percent": [1.4, -2.5], "area_angstrom2": 73.8, "formula": "C72Rh55Si81Ta15", "electron_barrier_eV": 0.61, "hole_barrier_eV": 2.3, "interface_energy_J_per_m2": 1.06, "rough_electron_barrier_at_the_opposite_face_eV": 1.11, "k_mesh": [6, 2, 1], "largest_force_eV_per_angstrom": 0.1, "relaxation_settled": true, "thickest_mixed_layer_angstrom": 0.0, "contact_atoms": 70, "contact_atoms_over_3.6_angstrom_from_the_semiconductors": 42, "structure_from_the_learned_potential": {"lattice_angstrom": [[4.615, 2.664, 0.0], [-9.23, 10.658, 0.0], [2.032, -4.863, 35.287]], "species": ["Rh", "Rh", "Rh", "Rh", "Ta", "Ta", "Rh", "Ta", "Ta", "Ta", "Rh", "Rh", "Rh", "Rh", "Rh", "Rh", "Rh", "Rh", "Rh", "Rh", "Si", "Si", "Si", "Si", "Si", "Si", "Si", "Si", "Si", "C", "C", "C", "C", "C", "C", "C", "C", "C", "Si", "Si", "Si", "Si", "Si", "Si", "Si", "Si", "Si", "C", "C", "C", "C", "C", "C", "C", "C", "C", "Si", "Si", "Si", "Si", "Si", "Si", "Si", "Si", "Si", "C", "C", "C", "C", "C", "C", "C", "C", "C", "Si", "Si", "Si", "Si", "Si", "Si", "Si", "Si", "Si", "C", "C", "C", "C", "C", "C", "C", "C", "C", "Si", "Si", "Si", "Si", "Si", "Si", "Si", "Si", "Si", "C", "C", "C", "C", "C", "C", "C", "C", "C", "Si", "Si", "Si", "Si", "Si", "Si", "Si", "Si", "Si", "C", "C", "C", "C", "C", "C", "C", "C", "C", "Si", "Si", "Si", "Si", "Si", "Si", "Si", "Si", "Si", "C", "C", "C", "C", "C", "C", "C", "C", "C", "Si", "Si", "Si", "Si", "Si", "Si", "Si", "Si", "Si", "C", "C", "C", "C", "C", "C", "C", "C", "C", "Si", "Si", "Si", "Si", "Si", "Si", "Si", "Si", "Si", "Rh", "Rh", "Rh", "Rh", "Rh", "Rh", "Rh", "Rh", "Rh", "Rh", "Rh", "Rh", "Rh", "Rh", "Ta", "Ta", "Ta", "Ta", "Ta", "Rh", "Rh", "Rh", "Rh", "Rh", "Rh", "Rh", "Rh", "Rh", "Rh", "Rh", "Rh", "Rh", "Rh", "Rh", "Rh", "Ta", "Ta", "Ta", "Ta", "Ta", "Rh", "Rh", "Rh", "Rh", "Rh", "Rh", "Rh", "Rh", "Rh", "Rh"], "cartesian_positions_angstrom": [[-3.547, 7.579, -14.329], [0.18, 6.448, -14.33], [-6.292, 12.349, -14.279], [-0.836, 2.727, -14.264], [1.552, 4.067, -14.275], [-2.181, 5.158, -14.283], [-7.286, 8.56, -14.264], [-4.928, 9.958, -14.271], [-1.234, 8.843, -14.283], [-8.671, 10.981, -14.213], [-6.808, 10.456, -12.468], [-5.41, 8.039, -12.477], [1.049, 2.191, -12.464], [-0.348, 4.606, -12.471], [-3.979, 5.709, -12.456], [-1.651, 7.006, -12.448], [-2.702, 3.317, -12.247], [3.308, 3.537, -12.201], [-3.09, 9.312, -12.24], [-4.516, 11.741, -12.19], [-6.214, 12.402, -10.475], [-3.094, 7.09, -10.454], [-0.021, 7.102, -10.453], [-4.661, 9.763, -10.436], [1.507, 4.406, -10.436], [-1.509, 4.44, -10.372], [-6.141, 7.133, -10.372], [0.016, 1.799, -10.352], [-7.665, 9.776, -10.352], [3.06, 3.538, -9.801], [1.525, 6.208, -9.808], [-3.093, 8.877, -9.807], [-4.637, 11.542, -9.801], [-1.551, 6.211, -9.759], [-4.629, 6.213, -9.757], [-7.704, 11.54, -9.714], [0.002, 3.551, -9.705], [-6.154, 8.887, -9.706], [3.077, 3.547, -7.886], [-4.621, 11.55, -7.886], [-3.083, 8.886, -7.889], [1.538, 6.212, -7.889], [-1.543, 6.223, -7.872], [-4.614, 6.213, -7.871], [1.543, 0.892, -7.842], [0.004, 3.558, -7.836], [-6.147, 8.885, -7.836], [-1.543, 2.658, -7.26], [-3.084, 10.659, -7.26], [-4.618, 13.321, -7.256], [-3.076, 5.321, -7.256], [-1.546, 8.0, -7.256], [0.001, 5.34, -7.247], [-4.606, 7.991, -7.246], [1.546, 2.67, -7.237], [-6.146, 10.664, -7.237], [-6.149, 10.661, -5.344], [-4.61, 7.992, -5.349], [-3.08, 10.658, -5.355], [-3.074, 5.325, -5.354], [-1.54, 7.998, -5.354], [-1.54, 2.662, -5.355], [0.001, 5.335, -5.35], [-0.002, -0.0, -5.352], [1.543, 2.667, -5.344], [1.538, 0.888, -4.721], [-6.153, 8.881, -4.724], [-4.613, 11.548, -4.718], [-4.613, 6.215, -4.724], [-3.077, 8.885, -4.72], [1.541, 6.216, -4.72], [-1.539, 6.22, -4.724], [3.079, 3.554, -4.718], [-0.001, 3.554, -4.724], [1.538, 0.888, -2.831], [-6.153, 8.882, -2.831], [-4.615, 11.546, -2.831], [-4.615, 6.217, -2.831], [-3.077, 8.882, -2.831], [1.538, 6.217, -2.831], [-1.538, 6.217, -2.831], [3.077, 3.553, -2.831], [0.0, 3.553, -2.831], [0.0, 1.776, -2.204], [-7.692, 9.77, -2.204], [-6.153, 12.434, -2.204], [-1.538, 9.77, -2.204], [-4.615, 9.77, -2.204], [0.0, 7.105, -2.204], [-3.077, 7.105, -2.204], [1.538, 4.441, -2.204], [-1.538, 4.441, -2.204], [0.0, 1.776, -0.317], [-7.692, 9.77, -0.317], [-6.153, 12.434, -0.317], [-1.538, 9.77, -0.317], [-4.615, 9.77, -0.317], [0.0, 7.105, -0.317], [-3.077, 7.105, -0.317], [1.538, 4.441, -0.317], [-1.538, 4.441, -0.317], [-6.153, 10.658, 0.307], [-4.615, 7.993, 0.307], [-3.077, 10.658, 0.307], [-3.077, 5.329, 0.307], [-1.538, 7.993, 0.307], [-1.538, 2.664, 0.307], [0.0, 5.329, 0.307], [0.0, 0.0, 0.307], [1.538, 2.664, 0.307], [-6.153, 10.658, 2.2], [-4.615, 7.993, 2.2], [-3.077, 10.658, 2.2], [-3.077, 5.329, 2.2], [-1.538, 7.993, 2.2], [-1.538, 2.664, 2.2], [0.0, 5.329, 2.2], [0.0, 0.0, 2.2], [1.538, 2.664, 2.2], [0.0, 1.776, 2.831], [-7.692, 9.77, 2.831], [-6.153, 12.434, 2.831], [-1.538, 9.77, 2.831], [-4.615, 9.77, 2.831], [0.0, 7.105, 2.831], [-3.077, 7.105, 2.831], [1.538, 4.441, 2.831], [-1.538, 4.441, 2.831], [0.004, 1.782, 4.736], [-7.688, 9.76, 4.704], [-6.157, 12.44, 4.706], [-1.536, 9.756, 4.698], [-4.624, 9.775, 4.698], [0.005, 7.096, 4.706], [-3.082, 7.111, 4.704], [1.535, 4.437, 4.724], [-1.53, 4.438, 4.736], [1.55, 0.871, 5.347], [-6.145, 8.857, 5.327], [-4.623, 11.557, 5.328], [-4.607, 6.201, 5.328], [-3.092, 8.898, 5.326], [1.541, 6.207, 5.353], [-1.546, 6.232, 5.346], [3.072, 3.557, 5.353], [0.012, 3.558, 5.43], [-4.633, 11.57, 7.199], [-3.117, 8.929, 7.196], [-4.601, 6.184, 7.199], [-6.129, 8.818, 7.197], [-1.571, 6.268, 7.224], [-7.661, 11.488, 7.226], [-3.077, 3.54, 7.233], [3.068, 3.554, 7.234], [0.014, 3.557, 7.373], [-1.587, 8.097, 7.833], [-6.085, 10.56, 7.833], [-3.052, 5.293, 7.856], [-0.015, 0.034, 7.857], [-3.112, 10.731, 7.846], [-4.566, 7.922, 7.845], [-0.043, 5.425, 7.917], [1.603, 2.575, 7.918], [-1.55, 2.654, 7.92], [-1.841, 8.578, 9.658], [-5.794, 10.096, 9.659], [-0.344, 5.984, 9.733], [-3.309, 11.111, 9.7], [-4.334, 7.557, 9.701], [1.94, 2.029, 9.736], [-0.143, 0.292, 9.726], [-2.893, 5.054, 9.725], [-1.547, 2.656, 9.819], [-7.548, 10.446, 11.083], [-2.416, 6.885, 11.084], [-5.244, 11.785, 11.09], [-4.719, 5.545, 11.089], [-3.832, 9.335, 11.081], [-6.135, 7.993, 11.081], [-1.066, 4.488, 11.268], [0.281, 2.156, 11.272], [1.278, 5.838, 11.298], [2.624, 3.512, 11.299], [-3.384, 11.228, 13.145], [-4.271, 7.436, 13.145], [-0.627, 6.442, 13.206], [2.192, 1.562, 13.206], [-1.998, 8.821, 13.207], [-5.663, 9.843, 13.205], [0.78, 4.003, 13.254], [-0.152, 0.3, 13.269], [-2.892, 5.045, 13.268], [-1.519, 2.674, 13.298], [-1.073, 4.559, 15.179], [2.639, 3.452, 15.176], [-3.83, 9.329, 15.102], [-4.766, 5.618, 15.141], [-7.51, 10.38, 15.142], [-2.456, 6.952, 15.147], [1.232, 5.883, 15.176], [-5.204, 11.708, 15.141], [-6.136, 7.995, 15.098], [0.337, 2.121, 15.178], [-0.611, 6.426, 17.105], [-1.523, 2.675, 17.103], [-3.353, 11.176, 17.083], [-4.306, 7.475, 17.095], [2.183, 1.586, 17.1], [-2.922, 5.082, 17.128], [0.784, 4.01, 17.13], [-5.676, 9.856, 17.118], [-1.987, 8.801, 17.115], [-0.127, 0.259, 17.112], [-1.064, 4.546, 19.019], [2.634, 3.475, 19.023], [-3.835, 9.331, 19.034], [-4.767, 5.606, 19.072], [-7.507, 10.375, 19.037], [-2.452, 6.935, 19.038], [1.237, 5.885, 19.04], [-5.202, 11.717, 19.019], [-6.143, 7.989, 19.068], [0.335, 2.126, 19.023]]}, "structure_relaxed_in_r2scan": {"lattice_angstrom": [[4.615, 2.664, 0.0], [-9.23, 10.658, 0.0], [2.066, -4.845, 35.286]], "species": ["Rh", "Rh", "Rh", "Rh", "Ta", "Ta", "Rh", "Ta", "Ta", "Ta", "Rh", "Rh", "Rh", "Rh", "Rh", "Rh", "Rh", "Rh", "Rh", "Rh", "Si", "Si", "Si", "Si", "Si", "Si", "Si", "Si", "Si", "C", "C", "C", "C", "C", "C", "C", "C", "C", "Si", "Si", "Si", "Si", "Si", "Si", "Si", "Si", "Si", "C", "C", "C", "C", "C", "C", "C", "C", "C", "Si", "Si", "Si", "Si", "Si", "Si", "Si", "Si", "Si", "C", "C", "C", "C", "C", "C", "C", "C", "C", "Si", "Si", "Si", "Si", "Si", "Si", "Si", "Si", "Si", "C", "C", "C", "C", "C", "C", "C", "C", "C", "Si", "Si", "Si", "Si", "Si", "Si", "Si", "Si", "Si", "C", "C", "C", "C", "C", "C", "C", "C", "C", "Si", "Si", "Si", "Si", "Si", "Si", "Si", "Si", "Si", "C", "C", "C", "C", "C", "C", "C", "C", "C", "Si", "Si", "Si", "Si", "Si", "Si", "Si", "Si", "Si", "C", "C", "C", "C", "C", "C", "C", "C", "C", "Si", "Si", "Si", "Si", "Si", "Si", "Si", "Si", "Si", "C", "C", "C", "C", "C", "C", "C", "C", "C", "Si", "Si", "Si", "Si", "Si", "Si", "Si", "Si", "Si", "Rh", "Rh", "Rh", "Rh", "Rh", "Rh", "Rh", "Rh", "Rh", "Rh", "Rh", "Rh", "Rh", "Rh", "Ta", "Ta", "Ta", "Ta", "Ta", "Rh", "Rh", "Rh", "Rh", "Rh", "Rh", "Rh", "Rh", "Rh", "Rh", "Rh", "Rh", "Rh", "Rh", "Rh", "Rh", "Ta", "Ta", "Ta", "Ta", "Ta", "Rh", "Rh", "Rh", "Rh", "Rh", "Rh", "Rh", "Rh", "Rh", "Rh"], "cartesian_positions_angstrom": [[-3.58, 7.554, -14.327], [0.14, 6.433, -14.329], [-6.326, 12.333, -14.28], [-0.861, 2.701, -14.259], [1.514, 4.06, -14.281], [-2.219, 5.138, -14.292], [-7.319, 8.557, -14.259], [-4.956, 9.935, -14.281], [-1.267, 8.823, -14.294], [-8.696, 10.966, -14.213], [-6.824, 10.454, -12.474], [-5.457, 7.985, -12.502], [1.031, 2.182, -12.471], [-0.426, 4.594, -12.499], [-4.013, 5.686, -12.446], [-1.694, 6.999, -12.443], [-2.775, 3.273, -12.23], [3.285, 3.513, -12.227], [-3.163, 9.284, -12.241], [-4.545, 11.745, -12.226], [-6.209, 12.402, -10.469], [-3.085, 7.103, -10.453], [-0.003, 7.1, -10.452], [-4.652, 9.774, -10.425], [1.523, 4.402, -10.423], [-1.499, 4.425, -10.381], [-6.149, 7.145, -10.382], [0.018, 1.79, -10.363], [-7.67, 9.779, -10.363], [3.068, 3.536, -9.778], [1.537, 6.211, -9.787], [-3.082, 8.882, -9.785], [-4.632, 11.546, -9.78], [-1.541, 6.202, -9.77], [-4.63, 6.222, -9.767], [-7.708, 11.536, -9.701], [0.013, 3.541, -9.699], [-6.155, 8.897, -9.702], [3.086, 3.548, -7.885], [-4.614, 11.556, -7.886], [-3.074, 8.892, -7.891], [1.55, 6.213, -7.891], [-1.532, 6.223, -7.885], [-4.607, 6.22, -7.884], [1.551, 0.895, -7.842], [0.015, 3.558, -7.84], [-6.141, 8.892, -7.842], [-1.532, 2.662, -7.248], [-3.076, 10.664, -7.249], [-4.609, 13.326, -7.242], [-3.069, 5.327, -7.258], [-1.535, 8.0, -7.257], [0.009, 5.341, -7.242], [-4.601, 7.995, -7.242], [1.554, 2.672, -7.225], [-6.139, 10.667, -7.226], [-6.145, 10.664, -5.344], [-4.606, 7.995, -5.353], [-3.076, 10.661, -5.354], [-3.072, 5.33, -5.361], [-1.535, 7.997, -5.36], [-1.536, 2.664, -5.354], [0.006, 5.336, -5.353], [0.004, 0.002, -5.352], [1.548, 2.669, -5.344], [1.542, 0.891, -4.712], [-6.149, 8.883, -4.717], [-4.61, 11.551, -4.711], [-4.611, 6.218, -4.72], [-3.071, 8.885, -4.716], [1.544, 6.221, -4.716], [-1.535, 6.22, -4.72], [3.084, 3.555, -4.711], [0.003, 3.556, -4.717], [1.538, 0.888, -2.831], [-6.153, 8.882, -2.831], [-4.615, 11.546, -2.831], [-4.615, 6.217, -2.831], [-3.077, 8.882, -2.831], [1.538, 6.217, -2.831], [-1.538, 6.217, -2.831], [3.077, 3.553, -2.831], [0.0, 3.553, -2.831], [0.0, 1.776, -2.204], [-7.692, 9.77, -2.204], [-6.153, 12.434, -2.204], [-1.538, 9.77, -2.204], [-4.615, 9.77, -2.204], [0.0, 7.105, -2.204], [-3.077, 7.105, -2.204], [1.538, 4.441, -2.204], [-1.538, 4.441, -2.204], [0.0, 1.776, -0.317], [-7.692, 9.77, -0.317], [-6.153, 12.434, -0.317], [-1.538, 9.77, -0.317], [-4.615, 9.77, -0.317], [0.0, 7.105, -0.317], [-3.077, 7.105, -0.317], [1.538, 4.441, -0.317], [-1.538, 4.441, -0.317], [-6.153, 10.658, 0.307], [-4.615, 7.993, 0.307], [-3.077, 10.658, 0.307], [-3.077, 5.329, 0.307], [-1.538, 7.993, 0.307], [-1.538, 2.664, 0.307], [0.0, 5.329, 0.307], [0.0, 0.0, 0.307], [1.538, 2.664, 0.307], [-6.153, 10.658, 2.2], [-4.615, 7.993, 2.2], [-3.077, 10.658, 2.2], [-3.077, 5.329, 2.2], [-1.538, 7.993, 2.2], [-1.538, 2.664, 2.2], [0.0, 5.329, 2.2], [0.0, 0.0, 2.2], [1.538, 2.664, 2.2], [0.0, 1.776, 2.831], [-7.692, 9.77, 2.831], [-6.153, 12.434, 2.831], [-1.538, 9.77, 2.831], [-4.615, 9.77, 2.831], [0.0, 7.105, 2.831], [-3.077, 7.105, 2.831], [1.538, 4.441, 2.831], [-1.538, 4.441, 2.831], [0.003, 1.78, 4.743], [-7.69, 9.758, 4.71], [-6.158, 12.439, 4.713], [-1.538, 9.757, 4.703], [-4.625, 9.776, 4.703], [0.002, 7.098, 4.713], [-3.085, 7.111, 4.71], [1.532, 4.436, 4.731], [-1.535, 4.44, 4.743], [1.55, 0.866, 5.344], [-6.145, 8.856, 5.32], [-4.626, 11.557, 5.326], [-4.61, 6.201, 5.325], [-3.095, 8.9, 5.32], [1.538, 6.207, 5.35], [-1.55, 6.236, 5.344], [3.071, 3.556, 5.35], [0.007, 3.557, 5.423], [-4.632, 11.567, 7.204], [-3.116, 8.929, 7.194], [-4.604, 6.19, 7.203], [-6.13, 8.822, 7.195], [-1.577, 6.269, 7.228], [-7.663, 11.485, 7.228], [-3.08, 3.546, 7.24], [3.072, 3.552, 7.239], [0.006, 3.553, 7.373], [-1.589, 8.102, 7.829], [-6.083, 10.557, 7.831], [-3.058, 5.296, 7.858], [-0.016, 0.031, 7.859], [-3.109, 10.73, 7.835], [-4.567, 7.926, 7.835], [-0.048, 5.425, 7.901], [1.602, 2.573, 7.902], [-1.559, 2.651, 7.922], [-1.823, 8.554, 9.671], [-5.809, 10.128, 9.673], [-0.322, 5.939, 9.733], [-3.294, 11.093, 9.707], [-4.345, 7.584, 9.707], [1.912, 2.079, 9.734], [-0.125, 0.264, 9.744], [-2.911, 5.084, 9.743], [-1.551, 2.655, 9.833], [-7.542, 10.445, 11.104], [-2.414, 6.892, 11.099], [-5.234, 11.784, 11.11], [-4.718, 5.56, 11.111], [-3.824, 9.338, 11.087], [-6.13, 8.002, 11.089], [-1.067, 4.488, 11.27], [0.279, 2.153, 11.269], [1.282, 5.849, 11.294], [2.629, 3.513, 11.297], [-3.378, 11.224, 13.152], [-4.271, 7.444, 13.15], [-0.627, 6.448, 13.209], [2.196, 1.557, 13.209], [-1.993, 8.821, 13.259], [-5.659, 9.844, 13.255], [0.782, 4.003, 13.269], [-0.152, 0.304, 13.294], [-2.886, 5.043, 13.291], [-1.52, 2.674, 13.296], [-1.068, 4.556, 15.182], [2.641, 3.456, 15.178], [-3.828, 9.33, 15.123], [-4.761, 5.619, 15.154], [-7.509, 10.382, 15.153], [-2.454, 6.951, 15.156], [1.237, 5.884, 15.179], [-5.204, 11.714, 15.152], [-6.133, 7.998, 15.121], [0.337, 2.127, 15.182], [-0.606, 6.421, 17.102], [-1.522, 2.676, 17.095], [-3.353, 11.18, 17.083], [-4.3, 7.475, 17.098], [2.183, 1.592, 17.097], [-2.916, 5.079, 17.13], [0.784, 4.014, 17.127], [-5.678, 9.864, 17.125], [-1.98, 8.797, 17.122], [-0.123, 0.258, 17.116], [-1.058, 4.543, 19.027], [2.626, 3.474, 19.021], [-3.839, 9.332, 19.038], [-4.766, 5.608, 19.066], [-7.506, 10.381, 19.043], [-2.453, 6.933, 19.039], [1.243, 5.888, 19.047], [-5.203, 11.725, 19.024], [-6.142, 7.992, 19.065], [0.326, 2.125, 19.021]]}}], "notes_on_the_results": {"notes": ["the search could add or remove atoms at the chemical potentials given, as if from a reservoir, and the interface energy includes what that gained; had the two crystals been their only source, with pure elements left over, the same cells would give 2.00 J/m², or less if those elements reacted in turn"]}, "run_times": ["structure search with the learned potential PET-MAD, 3 runs (81 to 223 atoms): 338 to 775 s each on 16 vCPUs (AMD EPYC, Intel Xeon).", "r²SCAN relaxation in our DFT code, 2 runs (81 to 223 atoms): 142 to 426 s each on 16 vCPUs (Intel Xeon).", "r²SCAN single point in our DFT code (81 atoms): 375 s on 16 vCPUs (Intel Xeon).", "r²SCAN single point in our DFT code (223 atoms): 351 s on 16 vCPUs (Intel Xeon)."]}